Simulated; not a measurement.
{"formula": "La3Bi5O12", "space_group": "I-43m", "property": "dielectric response", "method": {"name": "r²SCAN perturbation theory, at 0 K", "program": "dft", "known_error": "In our tests of r²SCAN on salts of Pb or Bi, without spin–orbit coupling, the static permittivity was typically 17% from the measured one and up to 68% (12 crystals), and no electronic permittivity under 10 was compared with a measurement."}, "notes": ["The indices and the reflectance, at normal incidence, hold well below the gap and above the vibrations, and the polarisability is by Clausius and Mossotti's relation.", "Tensors have x along a and y in the plane of a and b, and a Born tensor is that of the atom at its site's listed position, with a row for each direction of the field. An element's sites are numbered in the structure's order.", "The listed frequencies are harmonic, at Γ and transverse, with each degenerate set given once. Stability away from Γ wasn't calculated.", "The static permittivity is for a cell that keeps its shape, so it leaves out any part from a piezoelectric strain.", "The remaining notes are on the crystal's structure and ground state.", "With spin–orbit coupling a gap in r²SCAN is usually too narrow, so it needn't be nearer the real one than the gap without."], "caution": "The crystal's structure or ground state is in some doubt; see the notes after the results.", "structure": {"cell": {"a": 11.355}, "sites": [["La", "12d", 0.25, 0.5, 0], ["Bi", "8c", 0.2446, 0.2446, 0.2446], ["Bi", "12e", 0.2786, 0, 0], ["O", "24g", 0.1032, 0.1032, 0.3884], ["O", "24g", 0.1359, 0.1359, 0.6621]], "relaxed_in": "r²SCAN", "starting_structure": "a guess, made by putting other elements into another crystal's structure, and relaxing or resizing it with learned potentials"}, "values": {"static_permittivity": 18.9, "electronic_permittivity": 4.7, "ionic_permittivity": 14.2, "refractive_index": 2.17, "principal_refractive_indices": [2.168, 2.168, 2.168], "birefringence": 0.0, "reflectance_below_the_gap": 0.136, "electronic_polarisability_Å3_per_formula_unit": 48.3, "static_permittivity_tensor": [[18.9, 0, 0], [0, 18.9, 0], [0, 0, 18.9]], "electronic_permittivity_tensor": [[4.7, 0, 0], [0, 4.7, 0], [0, 0, 4.7]], "born_charges_e": [{"site": "La", "mean": 4.19, "tensor": [[4.88, 0, 0], [0, 3.85, -0.07], [0, 0.07, 3.85]]}, {"site": "Bi1", "mean": 3.89, "tensor": [[3.89, -0.84, -0.84], [-0.84, 3.89, -0.84], [-0.84, -0.84, 3.89]]}, {"site": "Bi2", "mean": 3.47, "tensor": [[1.91, 0, 0], [0, 4.25, -0.64], [0, -0.64, 4.25]]}, {"site": "O1", "mean": -2.6, "tensor": [[-2.77, -0.05, -0.49], [-0.05, -2.77, -0.49], [-0.43, -0.43, -2.28]]}, {"site": "O2", "mean": -2.53, "tensor": [[-2.82, -1.15, -0.03], [-1.15, -2.82, -0.03], [-0.67, -0.67, -1.93]]}], "infrared_active_frequencies_cm-1": [60, 74, 90, 115, 128, 143, 168, 212, 220, 262, 278, 325, 368, 485, 504, 571, 617], "permittivity_that_each_adds": [1.55, 0.6, 0.52, 0.09, 2.24, 1.88, 0.02, 2.92, 0.02, 0.73, 0.26, 0.46, 1.91, 0.44, 0.48, 0.01, 0.06], "other_optical_frequencies_cm-1": [53, 76, 83, 86, 91, 96, 108, 108, 116, 117, 178, 197, 210, 213, 218, 231, 243, 258, 269, 310, 340, 387, 397, 405, 465, 493, 520, 557, 569, 600, 622], "highest_polar_longitudinal_frequency_cm-1": 631}, "ground_state": {"method": "r²SCAN", "program": "dft", "energy_above_hull_meV_per_atom": 0, "magnetic_order": "none"}, "notes_on_the_results": {"notes": ["Of the 14.2 that the ions add to the mean permittivity, 2.92 comes from the vibration at 212 cm⁻¹ (kinetic energy 63% O and 28% La), 2.24 from that at 128 cm⁻¹ (36% O, 33% Bi and 31% La) and 1.91 from that at 368 cm⁻¹ (95% O). The lowest vibration that adds 0.1 or more is at 60 cm⁻¹ (76% Bi, 14% La and 10% O), and adds 1.55. The polar vibrations' mean frequency, weighted by what each adds and taken over inverse squares, is 122 cm⁻¹.", "The lowest optical vibration's kinetic energy is 76% Bi and 20% La, and the highest one's 96% O.", "The remaining notes are on the crystal's structure and ground state.", "The ground state's band edges weren't searched for again with spin–orbit coupling, so its gap with that may be too wide.", "Without spin–orbit coupling, a wide gap in r²SCAN of an oxide of Bi is typically within about 10% of the measured edge of absorption."]}, "run_times": {"this_property": ["r²SCAN DFPT Γ-point phonons, permittivity and Born charges with their ground state (40 atoms, 3×3×3 k-mesh, further k-points of its own for the field's response): 2.4 min on 16 vCPUs (AMD EPYC)."]}}